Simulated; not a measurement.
{"formula": "MgTi23O40", "space_group": "Cm", "property": "relaxed structure and formation energy", "method": {"name": "r²SCAN+U (U = 1.4 eV on Ti)", "program": "dft", "known_error": "On oxides and halides with a U in our tests, it missed measured formation enthalpies by 0.03 eV per atom and volumes by 1% on average. Its competing phases and elements may have used any of our builds. Put on one zero, their energies agreed within 0.13 meV per atom in nine of ten, but about one magnetic run in fifty ended in another state."}, "notes": ["A learned potential took the relaxation's first steps, and DFT finished it. No distortion of lower symmetry was looked for, except any that an order of spins or orbitals brings, so the crystal may be unstable against one.", "The hull is built from a list of measured and predicted phases of these elements, in the same method. Most of those were relaxed by a learned potential and then loosely by DFT, which in a few left the potential's cell as it was.", "The energies of the metals with a U, and of O₂, F₂ and Cl₂, each have a shift that is fitted to measured formation enthalpies.", "A label such as Ti1 counts that element's sites, in the structure's order.", "The formation energy is relative to hcp Mg, Ti's fitted energy and O₂'s fitted energy.", "Our list of phases has no other structure of this formula, so none was compared.", "The relaxed crystal is itself among the listed phases, one from the Materials Project.", "In our tests on six oxides and oxyhalides of Ti or V with one d electron, the gap in r²SCAN with a U was 0.1 to 0.7 eV too narrow in three, but about 0.8 too wide in the three whose measured gaps are only 0.1 to 0.2 eV.", "r²SCAN+U can choose the wrong magnetic order, or give one to a crystal that really has none.", "A U can give moments to a compound with one d electron that really has none, as it does the metal SrVO₃, and VO₂, whose ions really pair."], "caution": "Some of these results are doubtful; see the notes after them.", "values": {"formation_energy_eV_per_atom": -3.232, "energy_above_hull_meV_per_atom": 0, "band_gap_eV": 0.82, "density_g_per_cm3": 3.87, "volume_Å3_per_atom": 11.83, "magnetic_order": "antiferromagnetic", "kind_of_order_is_decided_in_this_method": false, "net_moment_μB_per_formula_unit": 0.0, "dimensions_of_bonding": 3, "is_polar": true, "nearest_neighbours_Å": {"Ti–O": 1.79, "Mg–O": 2.0}, "neighbours": {"Mg": "6 O (2 at 2.00 and 4 at 2.14 Å)", "Ti1, Ti6, Ti9, Ti10 and Ti12": "6 O at 1.79 to 2.21 Å", "Ti2, Ti3, Ti4, Ti5, Ti7, Ti8, Ti11 and Ti13": "6 O at 1.90 to 2.14 Å", "O1 and O2": "3 Ti at 1.93 to 2.11 Å and 1 Mg at 2.14 Å", "O3, O4, O5, O6, O8, O9, O10, O19, O20, O21 and O22": "4 Ti at 1.93 to 2.21 Å", "O7": "3 Ti (1 at 1.90, 1 at 2.04 and 1 at 2.14 Å) and 1 Mg at 2.14 Å", "O11, O14, O16, O17 and O18": "3 Ti at 1.82 to 2.09 Å", "O12 and O13": "3 Ti at 1.92 to 1.96 Å", "O15": "2 Ti at 1.79 and 2.02 Å and 1 Mg at 2.00 Å"}, "shortest_distances_of_other_pairs_Å": {"Ti–Ti": 2.97, "Mg–Ti": 3.15}, "lowest_mixture_of_other_formulas": [{"formula": "Ti3O5", "space_group": "Cmc2_1", "share_of_atoms": 0.5, "formation_energy_eV_per_atom": -3.22, "structure_is_from": "our own calculations"}, {"formula": "MgTi11O20", "space_group": "Cm", "share_of_atoms": 0.5, "formation_energy_eV_per_atom": -3.236, "structure_is_from": "the Materials Project"}], "energy_above_that_mixture_meV_per_atom": -4}, "structure": {"cell": {"a": 10.607, "b": 19.983, "c": 7.658, "beta": 111.13}, "sites": [["Mg", "2a", -0.0085, 0, -0.0054], ["Ti", "2a", 0.0001, 0, 0.499], ["Ti", "2a", 0.5004, 0, -0.0019], ["Ti", "2a", 0.4931, 0, 0.4966], ["Ti", "4b", 0.1138, 0.2502, 0.3061], ["Ti", "4b", 0.113, 0.2503, 0.8076], ["Ti", "4b", 0.1664, 0.0934, 0.3276], ["Ti", "4b", 0.169, 0.0921, 0.8355], ["Ti", "4b", 0.1689, 0.4073, 0.3348], ["Ti", "4b", 0.1695, 0.4068, 0.8338], ["Ti", "4b", 0.442, 0.1569, 0.9697], ["Ti", "4b", 0.4419, 0.1568, 0.4697], ["Ti", "4b", 0.4456, 0.343, 0.4723], ["Ti", "4b", 0.4416, 0.3444, 0.9693], ["O", "2a", 0.0683, 0, 0.2948], ["O", "2a", 0.0657, 0, 0.7689], ["O", "2a", 0.5733, 0, 0.2877], ["O", "2a", 0.5747, 0, 0.7847], ["O", "4b", 0.0363, 0.2491, 0.5177], ["O", "4b", 0.0358, 0.2503, 0.0187], ["O", "4b", 0.1107, 0.0892, 0.0625], ["O", "4b", 0.1131, 0.0888, 0.5486], ["O", "4b", 0.116, 0.4109, 0.0503], ["O", "4b", 0.1085, 0.4098, 0.5609], ["O", "4b", 0.2683, 0.3165, 0.3852], ["O", "4b", 0.2542, 0.1812, 0.3737], ["O", "4b", 0.2537, 0.3181, 0.8731], ["O", "4b", 0.2668, 0.1848, 0.8871], ["O", "4b", 0.3421, 0.4328, 0.9177], ["O", "4b", 0.3553, 0.0683, 0.9283], ["O", "4b", 0.3422, 0.0653, 0.418], ["O", "4b", 0.3602, 0.4336, 0.4304], ["O", "4b", 0.4959, 0.3393, 0.2537], ["O", "4b", 0.5017, 0.1594, 0.2426], ["O", "4b", 0.5011, 0.3407, 0.743], ["O", "4b", 0.4936, 0.1614, 0.7531]], "relaxed_in": "r²SCAN+U (U = 1.4 eV on Ti)", "before_relaxation": {"source": "a calculated one from the Materials Project", "space_group": "Cm", "cell": {"a": 10.608, "b": 20.115, "c": 7.62, "beta": 111.09}, "sites": [["Mg", "2a", 0, 0, 0], ["Ti", "2a", 0.0016, 0, 0.4997], ["Ti", "2a", 0.4989, 0, 0.0002], ["Ti", "2a", 0.4991, 0, 0.4977], ["Ti", "4b", 0.108, 0.2494, 0.3037], ["Ti", "4b", 0.108, 0.2492, 0.8021], ["Ti", "4b", 0.1694, 0.0961, 0.3319], ["Ti", "4b", 0.1691, 0.0965, 0.8359], ["Ti", "4b", 0.1695, 0.4039, 0.3345], ["Ti", "4b", 0.1699, 0.4061, 0.8345], ["Ti", "4b", 0.4355, 0.1559, 0.9675], ["Ti", "4b", 0.4355, 0.1543, 0.4669], ["Ti", "4b", 0.4371, 0.3462, 0.4678], ["Ti", "4b", 0.4392, 0.345, 0.9692], ["O", "2a", 0.0754, 0, 0.2966], ["O", "2a", 0.0762, 0, 0.7783], ["O", "2a", 0.5692, 0, 0.2841], ["O", "2a", 0.5699, 0, 0.7842], ["O", "4b", 0.0374, 0.2497, 0.5177], ["O", "4b", 0.0402, 0.2513, 0.0195], ["O", "4b", 0.1162, 0.0918, 0.0573], ["O", "4b", 0.1168, 0.0922, 0.5578], ["O", "4b", 0.1184, 0.4089, 0.0575], ["O", "4b", 0.1183, 0.4086, 0.5593], ["O", "4b", 0.2534, 0.3149, 0.3769], ["O", "4b", 0.2542, 0.1864, 0.3768], ["O", "4b", 0.254, 0.3162, 0.8755], ["O", "4b", 0.2548, 0.1869, 0.8768], ["O", "4b", 0.349, 0.4309, 0.9239], ["O", "4b", 0.3533, 0.0659, 0.9245], ["O", "4b", 0.3537, 0.0646, 0.4263], ["O", "4b", 0.3545, 0.4355, 0.4263], ["O", "4b", 0.4873, 0.3391, 0.2442], ["O", "4b", 0.4877, 0.1605, 0.2437], ["O", "4b", 0.4903, 0.3394, 0.7434], ["O", "4b", 0.4915, 0.1609, 0.7447]]}}, "notes_on_the_results": {"notes": ["Through its 6 O, Mg shares edges with 6 Ti, and corners with 4 Ti. Through its 6 O, each Ti shares edges with 0 to 1 Mg and 5 to 6 Ti, and corners with 0 to 2 Mg and 2 to 4 Ti (Ti–O–Ti 122 to 157°).", "The Ti₃O₅ in the mixture lies 24 meV per atom below a measured form, which is in space group C2/m (COD 2310725).", "The magnetic order is undecided, since the lowest states are too close to rank with confidence.", "Against the structure on which the magnetic orders were first compared, the lowest one's relaxation shifts atoms by up to 0.12 Å.", "Occupations of the d shells' natural orbitals, out of 1 for each spin, with U = 1.4 eV on Ti: Ti1, majority 0.28 × 2, 0.23, 0.18, 0.15 and minority 0.28 × 2, 0.20, 0.15, 0.14; Ti2, majority 0.95, 0.23, 0.19, 0.13, 0.11 and minority 0.21, 0.19, 0.11, 0.10, 0.08; Ti3, majority 0.94, 0.22, 0.19, 0.14, 0.11 and minority 0.20, 0.18, 0.12, 0.10, 0.08; Ti4, majority 0.95, 0.23, 0.19, 0.14, 0.11 and minority 0.21, 0.18, 0.12, 0.10, 0.08. Other sites are left out.", "The electrons with a U may settle in several states, and this is the lowest that a search found in this cell.", "Whether the band gap is direct is left open, since the calculated cell, of 128 atoms, is nearly 8 copies of a smaller one, whose bands it folds together."]}, "run_times": {"relaxation_and_ground_state": ["The learned potential PET-MAD, first guess at the structure, which DFT may not use (64 atoms): 15 s on 4 vCPUs (Intel Xeon).", "r²SCAN+U single point, 67 runs: from 31 s (64 atoms, 24 k-points, light settings) to 29 min (128 atoms, 40 k-points, spin-polarised) on 16 vCPUs (AMD EPYC), summing to 5.0 h.", "r²SCAN+U single point (64 atoms, 48 k-points, spin-polarised): 11 s on one H100 GPU.", "r²SCAN+U single point (128 atoms, 40 k-points, spin-polarised): 16 min on 32 vCPUs (AMD EPYC).", "r²SCAN+U search for the lowest filling of the orbitals, 2 runs (spin-polarised, light settings): 4.8 min (64 atoms, 5 k-points) and 39 min (128 atoms, 3 k-points) on 16 vCPUs (AMD EPYC).", "r²SCAN+U relaxation (64 atoms, 60 k-points, spin-polarised, 23 steps): 55 s on one H100 GPU.", "r²SCAN+U relaxation, 5 runs (spin-polarised): from 5.0 min (64 atoms, 24 k-points, 8 steps) to 13 min (128 atoms, 12 k-points, 9 steps) on 16 vCPUs (AMD EPYC), summing to 40 min.", "r²SCAN+U relaxation (128 atoms, 40 k-points, spin-polarised, 23 steps): 33 min on 32 vCPUs (AMD EPYC).", "r²SCAN+U single point with band energies, 2 runs (128 atoms, 40 k-points, spin-polarised): 16 min (bands at 48 k-points) and 19 min (bands at 60 k-points) on 16 vCPUs (AMD EPYC).", "Together these used 138 vCPU-hours and 66 s of an H100."]}}